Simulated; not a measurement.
{"formula": "Tl3BS4", "space_group": "C2", "property": "refractive index and optical absorption", "method": {"name": "r²SCAN+rVV10 by independent particles, moved to HSE06's gap, without excitons, local fields, phonons or spin–orbit coupling", "program": "dft", "known_error": "In our tests on 54 crystals with direct gaps over 1.2 eV, it missed the refractive index measured below the gap by 3% on average, while Abbe numbers were about a quarter too high, and absorption near the edge was often only half the measured."}, "notes": ["If p, d or f levels of Tl form a band edge, spin–orbit coupling mixes them, which can brighten a weak or forbidden transition, though not one that parity forbids.", "The onsets share the error of HSE06's gap. In our tests on 56 compounds of Tl, Pb or Bi, HSE06 without spin–orbit coupling missed the measured gap by 0.5 eV on average, and was usually too wide.", "Coordinates of k are in the reciprocal axes of the conventional cell.", "The remaining notes are on the crystal's structure and ground state.", "The gap in r²SCAN+rVV10 is typically 20 to 30% too narrow, by our tests.", "With spin–orbit coupling a gap in r²SCAN+rVV10 is usually too narrow, so it needn't be nearer the real one than the gap without."], "caution": "Some of these results are doubtful; see the notes after them.", "values": {"refractive_index_at_long_wavelengths": 2.86, "electronic_permittivity": 8.16, "refractive_index_at_589_nm": 3.39, "refractive_index_at_589_nm_by_polarisation": {"along b": 3.22, "perpendicular to the bc plane": 3.4, "along c": 3.55}, "birefringence_at_long_wavelengths": 0.33, "birefringence_at_589_nm": 0.321, "abbe_number": null, "onset_of_direct_absorption_at_1_per_μm_eV": 2.28, "onset_above_band_gap_eV": 0.3, "onset_of_direct_absorption_at_10_per_μm_eV": 2.37, "direct_absorption_at_589_nm_per_μm": 0, "efficiency_of_an_ideal_solar_cell_0.5_μm_thick_by_direct_absorption_percent": 14.1}, "structure": {"cell": {"a": 11.073, "b": 8.473, "c": 4.476, "beta": 109.26}, "sites": [["Tl", "2a", 0, 0, 0], ["Tl", "4c", 0.1859, 0.2131, 0.6527], ["B", "2b", 0, 0.6821, 0.5], ["S", "4c", 0.0594, 0.5371, 0.2301], ["S", "4c", 0.1461, 0.8054, 0.7153]], "relaxed_in": "r²SCAN+rVV10", "starting_structure": "a calculated one from the Alexandria database"}, "ground_state": {"method": "r²SCAN+rVV10", "program": "dft", "energy_above_hull_meV_per_atom": 66, "magnetic_order": "none"}, "notes_on_the_results": {"notes": ["Every transition is moved up by 0.44 eV, which makes the least direct gap 2.28 eV, as in HSE06. The band gap in HSE06 is 1.99 eV, and without phonons nothing is absorbed between the two.", "The transition across r²SCAN+rVV10's least direct gap, at a point near k = (0.08, 0.29, −0.11), is weak: its Kane energy 2|p|²/m is 0.58 eV, as a mean over polarisations. The first transition at that point whose mean Kane energy is 1 eV or more lies 1.24 eV higher. But absorption is strong just above that gap, so the transition across the least direct gap doesn't describe the edge.", "The polarisations' onsets lie close together: their spread, from where one reaches 1 per μm to where all do, is 0.02 eV.", "Up to 9 eV, the mean ε₂, smoothed by 0.1 eV, has a peak of 11 at 3.8 eV.", "The mean index rises by 0.5528 from 656 to 486 nm, for an Abbe number of 4.3, which doesn't count, since the crystal absorbs at or near those wavelengths.", "Sunlight (AM1.5G) offers 14.9 mA/cm² above the band gap of 1.99 eV, of which a film 500 nm thick on a mirror, with no reflection at its front, absorbs 9.1 by direct transitions. With only the radiative loss of a perfect absorber with that gap, a film's efficiency would be 14.1%.", "Spin–orbit coupling, which is left out, narrows the least direct gap by 0.31 eV, and may move the onsets by as much. The absorption at 589 nm could then be much stronger. A solar cell's efficiency could be far from this one.", "The remaining notes are on the crystal's structure and ground state.", "The crystal's strongest bonds, judged by their lengths, formed chains before its relaxation, and now form a three-dimensional network."]}, "run_times": {"this_property": ["HSE06 single point with band energies (8 atoms, 45 k-points, bands at 9 k-points): 16 s on 16 vCPUs (Intel Xeon).", "r²SCAN+rVV10 single point with independent-particle optics (8 atoms, 96 k-points, 70 bands, k·p interpolation between the k-points): 69 s on 4 vCPUs (Intel Xeon).", "r²SCAN+rVV10 single point with independent-particle optics (8 atoms, 96 k-points, 1 k-point for the optics, 15 empty bands): 45 s on 4 vCPUs (Intel Xeon).", "Together these used 12 vCPU-minutes."]}}